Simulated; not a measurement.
{"formula": "KTlWF6", "space_group": "P-31c", "property": "effective masses", "method": {"name": "r²SCAN+U without spin–orbit coupling or phonons, as the bare bands' conductivity masses, averaged over each edge's carriers at 300 K", "program": "The DFT code and BoltzTraP2 26.3.1"}, "notes": ["A carrier's mass is the harmonic mean over directions.", "The distance to the next band is the least at one k-point, among the states within 0.1 eV of the edge.", "A density-of-states mass is that of one band with both spins which would hold as many carriers.", "Spin–orbit coupling on its heavy atoms can change the masses markedly.", "The moments are held in their order, which a real crystal may have lost at 300 K. Another order, even of nearly the same energy, can halve or double a heavy mass.", "Values are capped at 50 mₑ. A heavier mass is only rough, and the interpolation's noise can make it far too light.", "These masses can depend strongly on the U, and with the same U two codes differed by a quarter in one of our tests. Real carriers in such a crystal may hop as small polarons, which are left out.", "Coordinates of k are in the reciprocal axes of the conventional cell.", "The remaining notes are on the crystal's structure and ground state.", "The gap in r²SCAN+U may be too narrow, but a U on Mo or W can also open a gap in a crystal that is really a metal.", "The magnetic orders were compared without spin–orbit coupling, which is strong on W, and can change which is lowest.", "r²SCAN+U can choose the wrong magnetic order, or give one to a crystal that really has none."], "caution": "Some of these results are doubtful; see the notes after them.", "structure": {"cell": {"a": 6.399, "c": 9.923}, "sites": [["K", "2c", "1/3", "2/3", 0.25], ["Tl", "2b", 0, 0, 0], ["W", "2d", "2/3", "1/3", 0.25], ["F", "12i", 0.0776, 0.4141, 0.6358]], "relaxed_in": "r²SCAN+U (U = 3 eV on W)", "starting_structure": "a calculated one from the Alexandria database"}, "values": {"electron_mass_mₑ": 29, "electron_masses_by_direction_mₑ": {"in the ab plane": 24, "along c": "over 50"}, "electron_density_of_states_mass_mₑ": 6.7, "effective_density_of_conduction_states_at_300_K_per_cm3": 4.3e+20, "conduction_bottom_at": "Γ", "distance_to_the_next_conduction_band_of_its_spin_eV": 0.0, "distance_to_the_conduction_bottom_of_the_other_spin_eV": 0.58, "hole_mass_mₑ": 5.8, "hole_masses_by_direction_mₑ": {"in the ab plane": 6.5, "along c": 4.8}, "hole_density_of_states_mass_mₑ": 4.3, "effective_density_of_valence_states_at_300_K_per_cm3": 2.2e+20, "valence_top_at": "near k = (0.67, −0.33, 0.25)", "distance_to_the_next_valence_band_of_its_spin_eV": 0.03, "distance_to_the_valence_top_of_the_other_spin_eV": 2.4}, "ground_state": {"method": "r²SCAN+U", "program": "dft", "energy_above_hull_meV_per_atom": 34, "magnetic_order": "ferromagnetic", "kind_of_order_is_decided_in_this_method": false}, "notes_on_the_results": {"notes": ["Electrons, whose edge lies at Γ: 24.1 mₑ in the ab plane and 52 along c, with a harmonic mean of 29.3. Their density-of-states mass, that of one band with both spins which would hold as many carriers as all their valleys do, is 6.65 mₑ. At the edge's own wavevector, the next band of its spin lies 0.05 eV higher. Among the states within 0.1 eV of the edge, that vertical distance falls to zero. The other spin's edge lies about 0.58 eV higher.", "The remaining notes are on the crystal's structure and ground state.", "The lowest calculated mixture of competing phases rests on the fitted energy of W, with which that metal's compounds are usually off by 0.1 eV for each of its atoms, and seldom by over 0.3. Alloys and other metal-rich compounds of W are left out in r²SCAN+U, and one of them might lower the mixture.", "The magnetic order is undecided, since the lowest states are too close to rank with confidence.", "The gap depends on the order: in r²SCAN+U and on the same k-points, another state, with opposed spins and no net moment, has a gap that is 0.14 eV wider."], "on_the_method": {"known_error": "We have no test on magnets or on bands as narrow as its electrons' and holes', whose masses depend strongly on the functional and the U, and whose real carriers often hop as small polarons."}}, "run_times": {"this_property": ["r²SCAN+U single point with band energies, 6 runs (18 atoms, 144 k-points, spin-polarised): from 12 s (bands at 1 k-point) to 68 s (bands at 320 k-points) on 16 vCPUs, summing to 3.1 min.", "BoltzTraP2, band interpolation and Boltzmann transport (18 atoms, 6 bands, 86 irreducible k-points): 4 s on 4 vCPUs (AMD EPYC).", "Together these used 50 vCPU-minutes."]}}